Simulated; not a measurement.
{"formula": "Y5ZrIr6", "space_group": "Cmmm", "property": "Bader charges", "method": {"name": "r²SCAN, with Bader's analysis of the density", "program": "our DFT code", "known_error": "In our tests on over 100 crystals, our DFT code's and VASP's mean charges of an element differed by 0.01 e in the median, and by about 0.3 e at most, in perchlorates, where our DFT code's match a calculation with all the electrons."}, "notes": ["Sites are numbered by element in the order of the structure's list, and are given only where an element's atoms differ by 0.05 e or more.", "A Bader charge is not an oxidation state: in a salt it's usually smaller, and in an alloy it also counts how the atoms share the space.", "Our own script averages the atoms' charges, and gives any maximum of the density on a bond between two like atoms of a non-metal or metalloid to those atoms.", "Electrons between the atoms, as in an electride, count as an atom's unless the density has a maximum there.", "The values leave out spin–orbit coupling."], "values": {"mean_charges_e": {"Y": 1.69, "Zr": 1.77, "Ir": -1.71}, "charges_of_unlike_sites_e": {"Ir1": -1.65, "Ir2": -1.73}, "mean_basin_volumes_Å3": {"Y": 13.6, "Zr": 12.9, "Ir": 25.7}}, "structure": {"cell": {"a": 4.721, "b": 14.188, "c": 7.016}, "sites": [["Y", "2a", 0, 0, 0], ["Y", "4i", 0, 0.3338, 0], ["Y", "4j", 0, 0.332, 0.5], ["Zr", "2d", 0, 0, 0.5], ["Ir", "4l", 0, 0.5, 0.2672], ["Ir", "8n", 0, 0.1607, 0.2564]], "relaxed_in": "r²SCAN", "starting_structure": "a calculated one from the Alexandria database"}, "ground_state": {"method": "r²SCAN", "program": "our DFT code", "energy_above_hull_meV_per_atom": 25, "magnetic_order": "none"}, "run_times": {"this_property": ["Our DFT code, r²SCAN single point with Bader charges (12 atoms, 384 k-points): 14 s on 16 vCPUs (AMD EPYC)."]}}